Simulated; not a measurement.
{"pair": "Nb–Sn", "atomic_numbers": [41, 50], "series": ["Short-range repulsion between Nb and another atom", "Short-range repulsion between Sn and another atom"], "about": "The energy of two neutral atoms as they're pushed together, over that of the separate atoms in the same method. It sets how an ion scatters and slows in plasma etching, sputtering and implantation. Each value is that of the lowest electronic state found with the nuclei at rest. A real collision can be too fast to stay in that state, and can eject electrons, and in a solid the neighbours change the last few eV.", "method": "All-electron calculations in PySCF, spin-unrestricted, with scalar relativity (spin-free X2C), Gaussian nuclei, density fitting and no spin–orbit coupling. The basis is Dyall's uncontracted all-electron triple-zeta one, to which we added even-tempered diffuse functions, and d and f functions in its gaps. It has no counterpoise correction. Of the functionals, r²SCAN is the main one, and only ωB97M-V has a term for dispersion.", "search": "At each distance r²SCAN searched the spins and the numbers of filled σ, π, δ and φ orbitals, in the like double-zeta basis, with real orbitals and the symmetry C2v. It moved one electron at a time, tried the neighbouring distances' configurations and orbitals, and tried opposite spins on the two atoms. The other methods ranked up to twelve of its configurations within 2 eV of its lowest, in that basis. Its own lowest few and each of theirs were then run in the triple-zeta basis, where each method gives its lowest. They all start from r²SCAN's orbitals, so they can miss a state that it puts higher or lacks, as where Hartree–Fock would part the two spins further, or slide into another of the same symmetry. No solution's stability was tested, so one may be a saddle point, and too high. For each free atom, up to eight within 2 eV were run in every method. A d-block atom was also run from every high-spin filling of its s and d orbitals, and of their hybrids. Under about 100 eV, Hartree–Fock then made a like search of its own for the pair, and gives the lower of its two results. MP2 and CCSD(T) weren't run on that search's states.", "correlated_methods": "CCSD(T) is unrestricted MP2 in the triple-zeta basis, plus the difference between CCSD(T) and MP2 in the double-zeta one, without its highest empty orbitals. For the pair it's the lowest over the configurations that are lowest in r²SCAN, ωB97M-V or MP2. A run with an amplitude over 0.6 has broken down, and isn't counted, for the pair or for an atom. CCSD(T) also needs the same Hartree–Fock determinant in both bases. So under 100 eV it isn't given where a jump in the difference between their MP2 correlation energies suggests otherwise, as at about 0.2% of points. MP2 and CCSD(T) correlate the outer 25 of the 91 electrons, and are given only at distances where a gap still lies between those and the rest. In MP2 tests of four heavy pairs that freeze shallow shells, that raised the repulsion by up to 4% at 20 to 110 eV, and by up to 16% at a few eV.", "formulas": "ZBL, Kr–C and Molière aren't calculations of this pair. They're the general screened Coulomb formulas that simulators of sputtering and implantation use, with the last two on Firsov's screening length, as in SDTrimSP's manual (Mutzke et al., report IPP 2019-02).", "numerical_checks": "A sample of 89 pairs was searched again, about twice as widely. Atoms with open d shells are the hardest to search, and there is one such atom in 39 of those pairs, and two in 14. Of the sample's 1845 distances, the second search was over 0.05 eV lower at 5 (at worst by 0.08 eV, for Mg–La at 2.2 Å, or 4% of its energy of 2.11 eV), and the first at 4 (at worst by 0.12 eV, for Br–Zr at 2 Å, or 7.1% of its energy of -1.67 eV). At 24 test geometries of 12 pairs, a much finer grid, exact integrals on the same density, and dropping fewer nearly dependent functions each moved r²SCAN's repulsion by at most 0.004 eV, and at most 0.7%.", "lab_check": "This sort of pair hasn't been checked against measurements, which we have only for pairs of noble gases. Pairs of noble gases missed our check against 26 curves of 14 pairs, which were fitted to the scattering of fast beams between 1954 and 1974, and mostly come from one review (Leonas, Sov. Phys. Usp. 15, 266 (1973)). At the middles of those curves, from 0.4 to 78 eV, r²SCAN's closest approach is off by a mean 5.4% (the mark was 5%, the signed mean is +3.7% and the worst 13%), CCSD(T)'s by 5.4% and the ZBL formula's by 9.7%. In its changes between pairs, of a mean 0.61 Å, r²SCAN is off by 21% (the mark was a third), with the right sign in 219 of the 222 over 0.1 Å.", "free_atoms_in_r²SCAN": {"Nb": {"spin": 5, "highest_filled_level_eV": -3.63}, "Sn": {"spin": 2, "highest_filled_level_eV": -4.41}}, "energies_eV": [{"distance_Å": 0.35, "r²SCAN": 8166.7, "LDA": 8142.1, "PBE0": 8162.4, "ωB97M-V": 8167.3, "Hartree–Fock": 8188.5, "ZBL": 8167.8, "Kr–C": 7679.5, "Molière": 8587.4}, {"distance_Å": 0.4, "r²SCAN": 5602.9, "LDA": 5582.7, "PBE0": 5598.7, "ωB97M-V": 5602.4, "Hartree–Fock": 5617.5, "ZBL": 5650.3, "Kr–C": 5286.8, "Molière": 6179.4}, {"distance_Å": 0.45, "r²SCAN": 3995.8, "LDA": 3978.6, "PBE0": 3992.6, "ωB97M-V": 3995.6, "Hartree–Fock": 4009.7, "ZBL": 4018.5, "Kr–C": 3735.9, "Molière": 4543.9}, {"distance_Å": 0.5, "r²SCAN": 2956.0, "LDA": 2942.7, "PBE0": 2953.7, "ωB97M-V": 2956.4, "Hartree–Fock": 2966.6, "ZBL": 2922.9, "Kr–C": 2697.7, "Molière": 3394.8}, {"distance_Å": 0.6, "r²SCAN": 1705.7, "LDA": 1694.6, "PBE0": 1704.0, "ωB97M-V": 1705.9, "Hartree–Fock": 1717.2, "ZBL": 1629.5, "Kr–C": 1481.5, "Molière": 1959.8}, {"distance_Å": 0.7, "r²SCAN": 1003.1, "LDA": 994.3, "PBE0": 1001.6, "ωB97M-V": 1003.2, "Hartree–Fock": 1012.5, "ZBL": 957.5, "Kr–C": 857.9, "Molière": 1167.2}, {"distance_Å": 0.8, "r²SCAN": 593.6, "LDA": 587.0, "PBE0": 592.5, "ωB97M-V": 593.6, "Hartree–Fock": 600.6, "ZBL": 585.1, "Kr–C": 516.4, "Molière": 710.3}, {"distance_Å": 0.9, "r²SCAN": 365.9, "LDA": 360.7, "PBE0": 365.1, "ωB97M-V": 365.8, "Hartree–Fock": 371.8, "ZBL": 368.7, "Kr–C": 319.7, "Molière": 439.3}, {"distance_Å": 1.0, "r²SCAN": 235.7, "LDA": 231.2, "PBE0": 235.0, "ωB97M-V": 235.4, "Hartree–Fock": 240.9, "ZBL": 238.3, "Kr–C": 202.2, "Molière": 275.1}, {"distance_Å": 1.1, "r²SCAN": 156.2, "LDA": 152.3, "PBE0": 155.7, "ωB97M-V": 155.9, "Hartree–Fock": 161.4, "MP2": 155.9, "CCSD(T)": 156.9, "ZBL": 157.5, "Kr–C": 129.9, "Molière": 174.0}, {"distance_Å": 1.2, "r²SCAN": 104.9, "LDA": 101.2, "PBE0": 104.4, "ωB97M-V": 104.6, "Hartree–Fock": 110.1, "MP2": 104.4, "CCSD(T)": 105.4, "ZBL": 106.2, "Kr–C": 84.48, "Molière": 111.0}, {"distance_Å": 1.3, "r²SCAN": 70.54, "LDA": 67.35, "PBE0": 70.32, "ωB97M-V": 70.36, "Hartree–Fock": 75.36, "MP2": 69.97, "CCSD(T)": 71.01, "ZBL": 72.91, "Kr–C": 55.47, "Molière": 71.31}, {"distance_Å": 1.4, "r²SCAN": 46.86, "LDA": 44.07, "PBE0": 46.76, "ωB97M-V": 47.05, "Hartree–Fock": 51.51, "MP2": 46.51, "CCSD(T)": 47.24, "ZBL": 50.88, "Kr–C": 36.69, "Molière": 46.08}, {"distance_Å": 1.5, "r²SCAN": 30.87, "LDA": 28.42, "PBE0": 30.86, "ωB97M-V": 31.08, "Hartree–Fock": 35.32, "MP2": 30.52, "CCSD(T)": 31.13, "ZBL": 36.04, "Kr–C": 24.42, "Molière": 29.93}, {"distance_Å": 1.6, "r²SCAN": 20.12, "LDA": 17.94, "PBE0": 20.17, "ωB97M-V": 20.33, "Hartree–Fock": 24.36, "MP2": 19.74, "CCSD(T)": 20.3, "ZBL": 25.89, "Kr–C": 16.34, "Molière": 19.52}, {"distance_Å": 1.8, "r²SCAN": 7.862, "LDA": 6.093, "PBE0": 7.975, "ωB97M-V": 8.13, "Hartree–Fock": 11.31, "MP2": 7.804, "CCSD(T)": 7.872, "ZBL": 13.83, "Kr–C": 7.408, "Molière": 8.403}, {"distance_Å": 2.0, "r²SCAN": 1.811, "LDA": 0.316, "PBE0": 1.958, "ωB97M-V": 2.131, "Hartree–Fock": 4.855, "MP2": 2.034, "CCSD(T)": 1.784, "ZBL": 7.689, "Kr–C": 3.403, "Molière": 3.662}, {"distance_Å": 2.2, "r²SCAN": -0.747, "LDA": -2.063, "PBE0": -0.573, "ωB97M-V": -0.383, "Hartree–Fock": 1.782, "MP2": -1.125, "CCSD(T)": -0.766, "ZBL": 4.406, "Kr–C": 1.58, "Molière": 1.612}, {"distance_Å": 2.4, "r²SCAN": -1.642, "LDA": -2.803, "PBE0": -1.486, "ωB97M-V": -1.331, "Hartree–Fock": 0.348, "MP2": -2.174, "CCSD(T)": -1.661, "ZBL": 2.584, "Kr–C": 0.739, "Molière": 0.716}], "closest_approach": {"about": "The turning point of a head-on collision with that energy in the centre-of-mass frame, by interpolating each method's energies.", "values": [{"energy_eV": 1, "distance_Å": {"r²SCAN": 2.046, "LDA": 1.964, "PBE0": 2.056, "ωB97M-V": 2.069, "Hartree–Fock": 2.282, "MP2": 2.05, "CCSD(T)": 2.045, "ZBL": 2.772, "Kr–C": 2.32, "Molière": 2.317}, "formulas'_errors_in_%_of_r²SCAN's_distance": {"ZBL": 35.5, "Kr–C": 13.4, "Molière": 13.3}, "of_the_methods_but_Hartree–Fock": {"spread_in_%_of_r²SCAN's_distance": 5.1, "against_ZBL": "all stop the atoms closer together"}}, {"energy_eV": 3, "distance_Å": {"r²SCAN": 1.945, "LDA": 1.887, "PBE0": 1.951, "ωB97M-V": 1.958, "Hartree–Fock": 2.104, "MP2": 1.957, "CCSD(T)": 1.944, "ZBL": 2.343, "Kr–C": 2.033, "Molière": 2.048}, "formulas'_errors_in_%_of_r²SCAN's_distance": {"ZBL": 20.5, "Kr–C": 4.5, "Molière": 5.3}, "of_the_methods_but_Hartree–Fock": {"spread_in_%_of_r²SCAN's_distance": 3.7, "against_ZBL": "all stop the atoms closer together"}}, {"energy_eV": 10, "distance_Å": {"r²SCAN": 1.753, "LDA": 1.716, "PBE0": 1.755, "ωB97M-V": 1.758, "Hartree–Fock": 1.831, "MP2": 1.75, "CCSD(T)": 1.754, "ZBL": 1.909, "Kr–C": 1.724, "Molière": 1.758}, "formulas'_errors_in_%_of_r²SCAN's_distance": {"ZBL": 8.9, "Kr–C": -1.7, "Molière": 0.3}, "of_the_methods_but_Hartree–Fock": {"spread_in_%_of_r²SCAN's_distance": 2.4, "against_ZBL": "all stop the atoms closer together"}}, {"energy_eV": 30, "distance_Å": {"r²SCAN": 1.507, "LDA": 1.488, "PBE0": 1.507, "ωB97M-V": 1.508, "Hartree–Fock": 1.544, "MP2": 1.504, "CCSD(T)": 1.509, "ZBL": 1.555, "Kr–C": 1.449, "Molière": 1.499}, "formulas'_errors_in_%_of_r²SCAN's_distance": {"ZBL": 3.2, "Kr–C": -3.8, "Molière": -0.5}, "of_the_methods_but_Hartree–Fock": {"spread_in_%_of_r²SCAN's_distance": 1.4, "against_ZBL": "all stop the atoms closer together"}}, {"energy_eV": 100, "distance_Å": {"r²SCAN": 1.212, "LDA": 1.203, "PBE0": 1.211, "ωB97M-V": 1.211, "Hartree–Fock": 1.225, "MP2": 1.211, "CCSD(T)": 1.213, "ZBL": 1.216, "Kr–C": 1.161, "Molière": 1.223}, "formulas'_errors_in_%_of_r²SCAN's_distance": {"ZBL": 0.3, "Kr–C": -4.2, "Molière": 0.9}, "of_the_methods_but_Hartree–Fock": {"spread_in_%_of_r²SCAN's_distance": 0.9, "against_ZBL": "all stop the atoms closer together"}}, {"energy_eV": 300, "distance_Å": {"r²SCAN": 0.944, "LDA": 0.94, "PBE0": 0.944, "ωB97M-V": 0.944, "Hartree–Fock": 0.948, "ZBL": 0.947, "Kr–C": 0.914, "Molière": 0.981}, "formulas'_errors_in_%_of_r²SCAN's_distance": {"ZBL": 0.3, "Kr–C": -3.2, "Molière": 3.9}, "of_the_methods_but_Hartree–Fock": {"spread_in_%_of_r²SCAN's_distance": 0.4, "against_ZBL": "all stop the atoms closer together"}}, {"energy_eV": 1000, "distance_Å": {"r²SCAN": 0.701, "LDA": 0.699, "PBE0": 0.7, "ωB97M-V": 0.701, "Hartree–Fock": 0.702, "ZBL": 0.692, "Kr–C": 0.671, "Molière": 0.731}, "formulas'_errors_in_%_of_r²SCAN's_distance": {"ZBL": -1.3, "Kr–C": -4.2, "Molière": 4.3}, "of_the_methods_but_Hartree–Fock": {"spread_in_%_of_r²SCAN's_distance": 0.2, "against_ZBL": "all stop the atoms farther apart"}}, {"energy_eV": 3000, "distance_Å": {"r²SCAN": 0.4975, "LDA": 0.4967, "PBE0": 0.4973, "ωB97M-V": 0.4975, "Hartree–Fock": 0.4981, "ZBL": 0.4958, "Kr–C": 0.4834, "Molière": 0.522}, "formulas'_errors_in_%_of_r²SCAN's_distance": {"ZBL": -0.3, "Kr–C": -2.8, "Molière": 4.9}, "of_the_methods_but_Hartree–Fock": {"spread_in_%_of_r²SCAN's_distance": 0.2, "against_ZBL": "all stop the atoms farther apart"}}]}, "momentum_transfer_cross_section": {"about": "The classical scattering integral of 1 − cos θ over the impact area, at that energy in the centre-of-mass frame, by our own quadrature. A calculated curve counts only where it's positive, so the pair's attraction is left out. The nuclear stopping is the energy that the moving atom loses to one at rest, integrated over the impact area, and so is that area times half its loss in a head-on collision. It's for the elements' mean masses, and leaves out electronic stopping.", "values": [{"energy_eV": 100, "area_Å²": {"r²SCAN": 5.35, "LDA": 5.26, "PBE0": 5.34, "ωB97M-V": 5.34, "Hartree–Fock": 5.48, "MP2": 5.33, "CCSD(T)": 5.36, "ZBL": 5.38, "Kr–C": 4.84, "Molière": 5.31}, "formulas'_errors_in_%_of_r²SCAN's_area": {"ZBL": 0.5, "Kr–C": -9.4, "Molière": -0.7}, "nuclear_stopping": {"Nb on Sn": {"energy_in_the_laboratory_eV": 178, "eV_Å²": {"r²SCAN": 470.0, "ZBL": 472.0}}, "Sn on Nb": {"energy_in_the_laboratory_eV": 228, "eV_Å²": {"r²SCAN": 600.0, "ZBL": 603.0}}}}, {"energy_eV": 300, "area_Å²": {"r²SCAN": 3.35, "LDA": 3.31, "PBE0": 3.34, "ωB97M-V": 3.34, "Hartree–Fock": 3.38, "ZBL": 3.33, "Kr–C": 3.09, "Molière": 3.51}, "formulas'_errors_in_%_of_r²SCAN's_area": {"ZBL": -0.5, "Kr–C": -7.7, "Molière": 5.0}, "nuclear_stopping": {"Nb on Sn": {"energy_in_the_laboratory_eV": 535, "eV_Å²": {"r²SCAN": 881.0, "ZBL": 877.0}}, "Sn on Nb": {"energy_in_the_laboratory_eV": 683, "eV_Å²": {"r²SCAN": 1130.0, "ZBL": 1120.0}}}}, {"energy_eV": 1000, "area_Å²": {"r²SCAN": 1.86, "LDA": 1.85, "PBE0": 1.86, "ωB97M-V": 1.86, "Hartree–Fock": 1.87, "ZBL": 1.84, "Kr–C": 1.73, "Molière": 2.04}, "formulas'_errors_in_%_of_r²SCAN's_area": {"ZBL": -1.3, "Kr–C": -7.2, "Molière": 9.3}, "nuclear_stopping": {"Nb on Sn": {"energy_in_the_laboratory_eV": 1783, "eV_Å²": {"r²SCAN": 1640.0, "ZBL": 1610.0}}, "Sn on Nb": {"energy_in_the_laboratory_eV": 2278, "eV_Å²": {"r²SCAN": 2090.0, "ZBL": 2060.0}}}}, {"energy_eV": 3000, "area_Å²": {"r²SCAN": 1.01, "LDA": 1.0, "PBE0": 1.01, "ωB97M-V": 1.01, "Hartree–Fock": 1.01, "ZBL": 0.984, "Kr–C": 0.932, "Molière": 1.1}, "formulas'_errors_in_%_of_r²SCAN's_area": {"ZBL": -2.3, "Kr–C": -7.4, "Molière": 9.5}, "nuclear_stopping": {"Nb on Sn": {"energy_in_the_laboratory_eV": 5348, "eV_Å²": {"r²SCAN": 2650.0, "ZBL": 2590.0}}, "Sn on Nb": {"energy_in_the_laboratory_eV": 6833, "eV_Å²": {"r²SCAN": 3390.0, "ZBL": 3310.0}}}}]}, "electronic_states": {"about": "In r²SCAN. The screening is the energy as a share of the bare nuclei's repulsion. The spin is the excess of electrons with one spin over those with the other, or 2S. Where S² is well over S(S + 1), the determinant mixes several spin states, and its spin needn't be the true ground state's. Other methods' spins are given where their lowest configuration's differs. A dipole is positive if the second atom's end is. The next configuration's energy is over the lowest's, and is given only where one that was run lies within 1 eV. It has to differ in its numbers of σ, π, δ or φ electrons, or of doubly filled orbitals.", "values": [{"distance_Å": 0.35, "screening": 0.0968, "electrons": "34 σ, 38 π, 15 δ, 4 φ", "spin": 3, "S²": 3.76, "highest_filled_level_eV": -4.48, "dipole_D": -4.32, "next_configuration_eV": 0.78, "starts_tried": 18}, {"distance_Å": 0.4, "screening": 0.0759, "electrons": "36 σ, 37 π, 14 δ, 4 φ", "spin": 3, "S²": 3.77, "highest_filled_level_eV": -4.06, "dipole_D": -1.41, "next_configuration_eV": 0.53, "starts_tried": 19}, {"distance_Å": 0.45, "screening": 0.0609, "electrons": "36 σ, 37 π, 14 δ, 4 φ", "spin": 3, "S²": 3.78, "highest_filled_level_eV": -3.83, "dipole_D": -2.56, "spin_in_other_methods": {"LDA": 1, "Hartree–Fock": 5}, "next_configuration_eV": 0.42, "starts_tried": 30}, {"distance_Å": 0.5, "screening": 0.0501, "electrons": "36 σ, 38 π, 15 δ, 2 φ", "spin": 7, "S²": 15.77, "highest_filled_level_eV": -3.55, "dipole_D": -4.11, "spin_in_other_methods": {"ωB97M-V": 5}, "next_configuration_eV": 0.13, "starts_tried": 30}, {"distance_Å": 0.6, "screening": 0.0347, "electrons": "36 σ, 39 π, 16 δ", "spin": 1, "S²": 0.78, "highest_filled_level_eV": -4.09, "dipole_D": -4.77, "next_configuration_eV": 0.77, "starts_tried": 18}, {"distance_Å": 0.7, "screening": 0.0238, "electrons": "36 σ, 39 π, 16 δ", "spin": 1, "S²": 0.77, "highest_filled_level_eV": -3.9, "dipole_D": -4.16, "next_configuration_eV": 0.18, "starts_tried": 21}, {"distance_Å": 0.8, "screening": 0.0161, "electrons": "36 σ, 39 π, 16 δ", "spin": 1, "S²": 0.77, "highest_filled_level_eV": -3.91, "dipole_D": -3.96, "next_configuration_eV": 0.11, "starts_tried": 19}, {"distance_Å": 0.9, "screening": 0.0112, "electrons": "36 σ, 39 π, 16 δ", "spin": 1, "S²": 0.77, "highest_filled_level_eV": -4.04, "dipole_D": -4.28, "next_configuration_eV": 0.19, "starts_tried": 18}, {"distance_Å": 1.0, "screening": 0.00798, "electrons": "36 σ, 39 π, 16 δ", "spin": 1, "S²": 0.77, "highest_filled_level_eV": -4.04, "dipole_D": -4.56, "next_configuration_eV": 0.02, "starts_tried": 18}, {"distance_Å": 1.1, "screening": 0.00582, "electrons": "36 σ, 40 π, 15 δ", "spin": 1, "S²": 0.75, "highest_filled_level_eV": -4.5, "dipole_D": -6.01, "next_configuration_eV": 0.52, "starts_tried": 19}, {"distance_Å": 1.2, "screening": 0.00426, "electrons": "36 σ, 40 π, 15 δ", "spin": 1, "S²": 0.76, "highest_filled_level_eV": -4.16, "dipole_D": -5.43, "next_configuration_eV": 0.69, "starts_tried": 33}, {"distance_Å": 1.3, "screening": 0.00311, "electrons": "37 σ, 40 π, 14 δ", "spin": 3, "S²": 3.79, "highest_filled_level_eV": -4.38, "dipole_D": -2.27, "spin_in_other_methods": {"LDA": 1, "PBE0": 1, "ωB97M-V": 1, "MP2": 1, "CCSD(T)": 1}, "next_configuration_eV": 0.05, "starts_tried": 38}, {"distance_Å": 1.4, "screening": 0.00222, "electrons": "37 σ, 40 π, 14 δ", "spin": 3, "S²": 3.79, "highest_filled_level_eV": -4.36, "dipole_D": -2.42, "next_configuration_eV": 0.89, "starts_tried": 30}, {"distance_Å": 1.5, "screening": 0.00157, "electrons": "37 σ, 40 π, 14 δ", "spin": 3, "S²": 3.79, "highest_filled_level_eV": -4.36, "dipole_D": -2.43, "starts_tried": 32}, {"distance_Å": 1.6, "screening": 0.00109, "electrons": "37 σ, 40 π, 14 δ", "spin": 3, "S²": 3.79, "highest_filled_level_eV": -4.16, "dipole_D": -2.3, "starts_tried": 31}, {"distance_Å": 1.8, "screening": 0.000479, "electrons": "38 σ, 40 π, 13 δ", "spin": 3, "S²": 3.79, "highest_filled_level_eV": -4.25, "dipole_D": -1.34, "next_configuration_eV": 0.83, "starts_tried": 39}, {"distance_Å": 2.0, "screening": 0.000123, "electrons": "38 σ, 40 π, 13 δ", "spin": 3, "S²": 3.83, "highest_filled_level_eV": -4.58, "dipole_D": -1.96, "spin_in_other_methods": {"MP2": 1}, "next_configuration_eV": 0.65, "starts_tried": 46}, {"distance_Å": 2.2, "screening": -5.57e-05, "electrons": "38 σ, 40 π, 13 δ", "spin": 3, "S²": 3.97, "highest_filled_level_eV": -4.47, "dipole_D": -2.4, "spin_in_other_methods": {"MP2": 1}, "next_configuration_eV": 0.34, "starts_tried": 41}, {"distance_Å": 2.4, "screening": -0.000134, "electrons": "38 σ, 40 π, 13 δ", "spin": 3, "S²": 4.32, "highest_filled_level_eV": -4.27, "dipole_D": -2.67, "spin_in_other_methods": {"PBE0": 5, "ωB97M-V": 5, "MP2": 1, "CCSD(T)": 5}, "next_configuration_eV": 0.07, "starts_tried": 50}]}, "convergence_with_the_basis": [{"distance_Å": 0.5, "r²SCAN_eV": {"double_zeta": 2979.1, "triple_zeta": 2956.0, "quadruple_zeta": 2943.7}, "triple_over_quadruple_in_%": 0.4}, {"distance_Å": 0.9, "r²SCAN_eV": {"double_zeta": 369.8, "triple_zeta": 365.9, "quadruple_zeta": 364.4}, "triple_over_quadruple_in_%": 0.4}, {"distance_Å": 1.5, "r²SCAN_eV": {"double_zeta": 31.2, "triple_zeta": 30.87, "quadruple_zeta": 30.7}, "triple_over_quadruple_in_%": 0.6}, {"distance_Å": 2.0, "r²SCAN_eV": {"double_zeta": 1.868, "triple_zeta": 1.811, "quadruple_zeta": 1.788}, "triple_over_quadruple_in_%": 1.2}], "against_VASP": {"about": "How close VASP's PAW files can come. These are other runs than those above: r²SCAN without spin and with Fermi smearing of 0.3 eV, for the pair and its atoms, so that both codes treat spin and occupations alike. The values are free energies. VASP had its PBE-made files, a cubic box of 11 Å and the stated cutoff. Its error is against PySCF with all electrons, and includes those of its frozen cores, its overlapping spheres, its cutoff and its box, and that of PySCF's basis. The box's reached 3.5% in tests with Cs, at 3 eV. VASP's error is given as a percentage only where the all-electron repulsion is over 3 eV. A null is a run that didn't converge or finish, as VASP's may not where its spheres overlap far.", "values": [{"distance_Å": 1.0, "all_electrons_eV": 233.3, "VASP_eV": {"Nb_pv and Sn at 400 eV": 84.9, "Nb_sv and Sn_d at 400 eV": 169.5, "Nb_sv_GW and Sn_sv_GW at 900 eV": 258.0}, "error_in_%": {"Nb_pv and Sn at 400 eV": -63.6, "Nb_sv and Sn_d at 400 eV": -27.3, "Nb_sv_GW and Sn_sv_GW at 900 eV": 10.6}}, {"distance_Å": 1.1, "all_electrons_eV": 154.1, "VASP_eV": {"Nb_pv and Sn at 400 eV": 59.4, "Nb_sv and Sn_d at 400 eV": 116.1, "Nb_sv_GW and Sn_sv_GW at 900 eV": 163.9}, "error_in_%": {"Nb_pv and Sn at 400 eV": -61.4, "Nb_sv and Sn_d at 400 eV": -24.6, "Nb_sv_GW and Sn_sv_GW at 900 eV": 6.4}}, {"distance_Å": 1.2, "all_electrons_eV": 102.9, "VASP_eV": {"Nb_pv and Sn at 400 eV": 42.16, "Nb_sv and Sn_d at 400 eV": 79.1, "Nb_sv_GW and Sn_sv_GW at 900 eV": 106.3}, "error_in_%": {"Nb_pv and Sn at 400 eV": -59.0, "Nb_sv and Sn_d at 400 eV": -23.1, "Nb_sv_GW and Sn_sv_GW at 900 eV": 3.3}}, {"distance_Å": 1.3, "all_electrons_eV": 68.71, "VASP_eV": {"Nb_pv and Sn at 400 eV": 30.14, "Nb_sv and Sn_d at 400 eV": 54.07, "Nb_sv_GW and Sn_sv_GW at 900 eV": 69.87}, "error_in_%": {"Nb_pv and Sn at 400 eV": -56.1, "Nb_sv and Sn_d at 400 eV": -21.3, "Nb_sv_GW and Sn_sv_GW at 900 eV": 1.7}}, {"distance_Å": 1.4, "all_electrons_eV": 45.57, "VASP_eV": {"Nb_pv and Sn at 400 eV": 21.5, "Nb_sv and Sn_d at 400 eV": 37.06, "Nb_sv_GW and Sn_sv_GW at 900 eV": 45.92}, "error_in_%": {"Nb_pv and Sn at 400 eV": -52.8, "Nb_sv and Sn_d at 400 eV": -18.7, "Nb_sv_GW and Sn_sv_GW at 900 eV": 0.8}}, {"distance_Å": 1.5, "all_electrons_eV": 29.85, "VASP_eV": {"Nb_pv and Sn at 400 eV": 15.23, "Nb_sv and Sn_d at 400 eV": 25.3, "Nb_sv_GW and Sn_sv_GW at 900 eV": 29.91}, "error_in_%": {"Nb_pv and Sn at 400 eV": -49.0, "Nb_sv and Sn_d at 400 eV": -15.2, "Nb_sv_GW and Sn_sv_GW at 900 eV": 0.2}}, {"distance_Å": 1.6, "all_electrons_eV": 19.13, "VASP_eV": {"Nb_pv and Sn at 400 eV": 10.63, "Nb_sv and Sn_d at 400 eV": 17.01, "Nb_sv_GW and Sn_sv_GW at 900 eV": 19.1}, "error_in_%": {"Nb_pv and Sn at 400 eV": -44.4, "Nb_sv and Sn_d at 400 eV": -11.1, "Nb_sv_GW and Sn_sv_GW at 900 eV": -0.1}}, {"distance_Å": 1.8, "all_electrons_eV": 6.598, "VASP_eV": {"Nb_pv and Sn at 400 eV": 4.358, "Nb_sv and Sn_d at 400 eV": 6.404, "Nb_sv_GW and Sn_sv_GW at 900 eV": 6.571}, "error_in_%": {"Nb_pv and Sn at 400 eV": -33.9, "Nb_sv and Sn_d at 400 eV": -2.9, "Nb_sv_GW and Sn_sv_GW at 900 eV": -0.4}}, {"distance_Å": 2.0, "all_electrons_eV": 0.536, "VASP_eV": {"Nb_pv and Sn at 400 eV": 0.208, "Nb_sv and Sn_d at 400 eV": 0.567, "Nb_sv_GW and Sn_sv_GW at 900 eV": 0.526}}, {"distance_Å": 2.2, "all_electrons_eV": -2.178, "VASP_eV": {"Nb_pv and Sn at 400 eV": -2.179, "Nb_sv and Sn_d at 400 eV": -2.161, "Nb_sv_GW and Sn_sv_GW at 900 eV": -2.179}}, {"distance_Å": 2.4, "all_electrons_eV": -3.181, "VASP_eV": {"Nb_pv and Sn at 400 eV": -3.163, "Nb_sv and Sn_d at 400 eV": -3.167, "Nb_sv_GW and Sn_sv_GW at 900 eV": -3.176}}]}, "run_times": ["a free atom's levels in PySCF, in r²SCAN and then Hartree–Fock, to choose its frozen core, 2 runs (1 atoms): 9 to 13 s each on 16 vCPUs (AMD EPYC).", "all-electron runs of a free atom in PySCF: a search of its configurations in r²SCAN, and then LDA, PBE0, ωB97M-V, Hartree–Fock, MP2 and CCSD(T), 2 runs (1 atoms): 31 to 273 s each on 16 vCPUs (AMD EPYC).", "all-electron runs of the pair at each distance in PySCF: a search of its configurations in r²SCAN, and then LDA, PBE0, ωB97M-V, Hartree–Fock, MP2 and CCSD(T) (2 atoms): 8,303 s on 32 vCPUs (AMD EPYC).", "a search of the pair's configurations, in all-electron Hartree–Fock in PySCF (2 atoms): 3,931 s on 16 vCPUs (AMD EPYC).", "all-electron runs of a free atom in PySCF, from each high-spin filling of its s and d orbitals: r²SCAN, LDA, PBE0, ωB97M-V, Hartree–Fock, MP2 and CCSD(T) (1 atoms): 229 s on 16 vCPUs (AMD EPYC).", "all-electron r²SCAN single points without spin in PySCF, of the pair and its atoms (2 atoms): 289 s on 16 vCPUs (AMD EPYC)."]}